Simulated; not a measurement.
{"formula": "Bi2(SO4)3", "space_group": "R-3", "property": "phonon spectrum", "method": {"name": "harmonic phonons by finite displacements in r²SCAN", "program": "Our DFT code for the forces and phonopy 4.13 for the interpolation, with our own scripts for the force constants and sums", "known_error": "In our tests of r²SCAN, 11 of 136 crystals with a measured structure had an imaginary mode, and in 7 crystals whose lowest mode was at 20i to 73i cm⁻¹, VASP's lay within 9 cm⁻¹ of it."}, "notes": ["The force constants are from frozen waves at 4 distinct wavevectors, on a superlattice that is at least 18 Å across.", "The LO–TO splitting is from Born charges and ε∞ found by perturbation theory in our DFT code with r²SCAN.", "The optical frequencies at Γ are without the shift of the longitudinal modes.", "The zone's boundary is listed only where a wave doubles the cell.", "The dispersion's lines are in the reciprocal axes of the conventional cell, and run from Γ up to the wave that doubles the primitive cell. A point with * is interpolated, which is least sure for the lowest branches, and can make a real mode imaginary. At ζ = 0 the longitudinal modes have their shift for that direction. Only the lowest and the highest modes are listed, and … stands for the rest.", "A negative frequency is an imaginary one.", "Wavevectors q are in the reciprocal axes of the conventional cell.", "The vibrations are calculated without spin–orbit coupling, which can shift them with such heavy atoms.", "The remaining notes are on the crystal's structure and ground state.", "With spin–orbit coupling a gap in r²SCAN is usually too narrow, so it needn't be nearer the real one than the gap without."], "caution": "Some of these results are doubtful; see the notes after them.", "structure": {"cell": {"a": 9.114, "c": 24.011}, "sites": [["Bi", "6c", 0, 0, 0.1417], ["Bi", "6c", 0, 0, 0.3501], ["S", "18f", 0.0068, 0.2849, 0.7489], ["O", "18f", 0.006, 0.787, 0.1949], ["O", "18f", 0.0263, 0.2213, 0.0848], ["O", "18f", 0.0662, 0.4971, 0.0619], ["O", "18f", 0.091, 0.2215, 0.7105]], "relaxed_in": "r²SCAN", "starting_structure": "a calculated one from the Alexandria database"}, "values": {"has_imaginary_modes": true, "most_imaginary_frequency_cm-1": -15, "most_imaginary_at": "q = (0, 0, 3/2)", "highest_frequency_cm-1": 1223, "optical_frequencies_at_gamma_cm-1": [31, 31, 34, 41, 41, 44, 44, 53, 53, 56, 66, 68, 72, 72, 82, 82, 85, 89, 97, 100, 100, 110, 110, 111, 113, 113, 115, 142, 142, 143, 143, 158, 170, 176, 176, 191, 191, 197, 204, 207, 207, 213, 213, 245, 259, 420, 420, 422, 422, 425, 427, 429, 429, 435, 436, 436, 444, 587, 587, 589, 589, 590, 593, 593, 596, 601, 601, 602, 603, 613, 614, 614, 616, 617, 617, 1004, 1004, 1005, 1005, 1005, 1013, 1040, 1040, 1044, 1044, 1046, 1056, 1056, 1059, 1063, 1083, 1083, 1104, 1104, 1116, 1116, 1184, 1200, 1216], "highest_longitudinal_frequency_at_gamma_cm-1": 1223, "frequencies_at_zone_boundary_cm-1": {"q = (0, 0, 3/2)": [-15, 24, 24, 31, 31, 39, 44, 44, 48, 48, 50, 51, 51, 52, 66, 66, 83, 85, 86, 91, 91, 94, 95, 95, 108, 108, 110, 110, 114, 126, 156, 156, 165, 165, 180, 180, 182, 182, 196, 201, 201, 201, 201, 202, 203, 206, 259, 262, 421, 421, 421, 421, 424, 430, 432, 432, 432, 432, 440, 441, 588, 588, 590, 590, 593, 594, 596, 596, 599, 599, 602, 606, 615, 616, 616, 616, 616, 616, 1004, 1004, 1005, 1005, 1006, 1013, 1033, 1033, 1044, 1044, 1054, 1059, 1059, 1061, 1087, 1087, 1103, 1103, 1115, 1115, 1184, 1188, 1207, 1222], "q = (0, 1/2, 1)": [12, 22, 26, 28, 28, 31, 31, 38, 40, 42, 45, 51, 52, 54, 66, 68, 73, 85, 87, 91, 95, 96, 100, 103, 109, 111, 113, 115, 119, 119, 141, 144, 149, 152, 159, 161, 176, 179, 191, 198, 198, 200, 212, 214, 226, 235, 242, 245, 421, 422, 422, 423, 425, 426, 430, 434, 435, 435, 438, 440, 587, 589, 590, 591, 593, 594, 595, 598, 599, 602, 602, 602, 611, 612, 616, 616, 617, 621, 1004, 1004, 1007, 1008, 1009, 1009, 1035, 1037, 1039, 1045, 1049, 1055, 1055, 1072, 1080, 1085, 1093, 1097, 1108, 1113, 1194, 1204, 1207, 1207], "q = (1/2, 0, 1/2)": [14, 24, 27, 32, 33, 38, 40, 41, 46, 49, 52, 53, 56, 58, 64, 65, 74, 75, 86, 91, 93, 94, 99, 100, 102, 105, 110, 111, 119, 120, 156, 160, 170, 173, 179, 181, 184, 185, 188, 191, 195, 200, 206, 206, 212, 226, 243, 247, 421, 422, 422, 422, 425, 427, 431, 432, 436, 436, 437, 438, 588, 589, 590, 591, 593, 593, 596, 596, 600, 600, 602, 602, 613, 613, 614, 614, 620, 620, 1004, 1005, 1005, 1006, 1008, 1009, 1035, 1035, 1038, 1046, 1054, 1057, 1063, 1079, 1080, 1085, 1093, 1100, 1101, 1110, 1192, 1200, 1209, 1211]}, "dispersion_cm-1": {"(ζ, 0, 0)": {"ζ = 0": [0, 0, 0, 31, 31, 34, 41, 41, 44, 44, 53, 54, 56, 66, 68, 72, 72, 82, 84, 85, 89, "…", 1116, 1116, 1184, 1200, 1204, 1216], "ζ = 3/4*": [-13, 22, 25, 27, 33, 37, 38, 41, 43, 46, 49, 52, 57, 58, 64, "…", 1114, 1186, 1196, 1208, 1217], "ζ = 7/8*": [-14, 18, 22, 29, 35, 37, 39, 42, 44, 46, 49, 51, 56, 59, 66, "…", 1115, 1180, 1192, 1210, 1220], "ζ = 3/2": [12, 22, 26, 28, 28, 31, 31, 38, 40, 42, 45, 51, 52, 54, 66, "…", 1113, 1194, 1204, 1207, 1207]}, "(ζ, ζ, 0)": {"ζ = 0": [0, 0, 0, 31, 31, 34, 41, 41, 44, 44, 53, 54, 56, 66, 68, 72, 72, 82, 84, 85, 89, "…", 1116, 1116, 1184, 1200, 1204, 1216], "ζ = 1/3*": [14, 20, 24, 30, 32, 34, 36, 38, 40, 47, 48, 51, 56, 57, 64, "…", 1109, 1195, 1202, 1206, 1210], "ζ = 1/2": [12, 22, 26, 28, 29, 31, 31, 39, 40, 42, 45, 51, 52, 54, 66, "…", 1113, 1194, 1204, 1207, 1207]}, "(0, 0, ζ)": {"ζ = 0": [0, 0, 0, 31, 31, 34, 41, 41, 44, 44, 53, 53, 57, 66, 69, 72, 72, 82, 82, 85, 89, 97, 100, 100, "…", 1116, 1116, 1164, 1190, 1216, 1223], "ζ = 3/4*": [-10, 12, 12, 32, 32, 33, 40, 40, 47, 47, 49, 54, 54, 62, 69, 69, 74, 85, 86, 86, 91, 95, "…", 1116, 1116, 1171, 1190, 1213, 1222], "ζ = 3/2": [-15, 24, 24, 31, 31, 39, 44, 44, 48, 48, 50, 51, 51, 52, 66, 66, 83, 85, 86, 91, 91, 94, "…", 1115, 1115, 1184, 1188, 1207, 1222]}}, "density_of_states": {"bin_width_cm-1": 100, "percent_of_modes": [22, 18, 7, 0, 12, 9, 9, 0, 0, 0, 17, 4, 2], "percent_imaginary": 0.4}, "mean_frequency_cm-1": null, "zero_point_energy_meV_per_atom": null, "vibrational_entropy_J_per_K_mol_atoms": null, "isochoric_heat_capacity_J_per_K_mol_atoms": null}, "ground_state": {"method": "r²SCAN", "program": "our DFT code", "energy_above_hull_meV_per_atom": 25, "magnetic_order": "none"}, "notes_on_the_results": {"notes": ["There are imaginary modes at 1 of the 4 wavevectors that were calculated. The lowest calculated mode is 15i cm⁻¹ at q = (0, 0, 3/2). It has 54% of its kinetic energy on O, 33% on Bi and 13% on S. O moves furthest. So the crystal would probably distort at 0 K, unless zero-point motion prevents it. Heat can make such a structure stable, which harmonic phonons can't show.", "The sums over the modes don't count as values, since they need every mode to be real. With every imaginary mode, which is 0.4% of all, taken as a real one of the same size, the sums over the zone give a mean frequency of 464 cm⁻¹, a zero-point energy of 86.3 meV per atom, and at 298 K an entropy of 24.1 and a heat capacity of 16.6 J/(K·mol of atoms). The lowest gap in the spectrum runs from 131 to 141 cm⁻¹.", "The remaining notes are on the crystal's structure and ground state.", "The crystal lies 25 meV per atom above another structure of this formula, one from the Materials Project in space group C2/c.", "Without spin–orbit coupling, a wide gap in r²SCAN of an oxide of Bi is typically within about 10% of the measured edge of absorption."]}, "run_times": {"this_property": ["Our DFT code, r²SCAN single point (34 atoms, 32 k-points): 33 s on 4 vCPUs (AMD EPYC).", "Our DFT code, r²SCAN single point, 153 runs: from 20 s (34 atoms, 32 k-points) to 2.5 min (68 atoms, 16 k-points) on 16 vCPUs, summing to 2.0 h.", "Our DFT code, r²SCAN DFPT permittivity and Born charges with their ground state (34 atoms, 16 k-points, further k-points of its own for the field's response): 46 s on 16 vCPUs (AMD EPYC).", "phonopy, phonon spectrum and thermal properties from given force constants (34 atoms): 15 s on 4 vCPUs (AMD EPYC).", "phonopy, phonon density of states from given force constants (34 atoms): 8 s on 4 vCPUs (AMD EPYC).", "phonopy, phonon dispersion from given force constants (34 atoms): 2 s on 4 vCPUs (AMD EPYC).", "Together these used 32 vCPU-hours."]}}